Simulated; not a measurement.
{"formula": "C21H17AsO", "space_group": "P2_1", "property": "band gap", "method": {"name": "HSE06, without phonons or spin–orbit coupling, but for the values that name the coupling", "program": "dft", "known_error": ""}, "notes": ["HSE06's band edges were sought on its k-mesh, at points where the ground state's bands lie at or near their edges, and where its own levels pointed to a narrower gap. So a place that symmetry doesn't fix is usually taken from those bands, and is only rough.", "Coordinates of k are in the reciprocal axes of the conventional cell."], "values": {"band_gap_eV": 3.23, "gap_type": "indirect", "valence_top_at": "near k = (0.13, 0, −0.37)", "conduction_bottom_at": "zone-boundary point k = (0.5, 0.5, 0)", "least_direct_gap_eV": 3.27, "least_direct_gap_at": "near k = (0.3, 0.46, −0.48)", "band_gap_with_spin_orbit_eV": 3.23}, "structure": {"cell": {"a": 11.534, "b": 6.022, "c": 12.568, "beta": 115.12}, "sites": [["C", "2a", 0.0017, -0.0068, 0.2779], ["C", "2a", 0.0125, 0.3573, 0.3616], ["C", "2a", 0.0596, 0.201, 0.3082], ["C", "2a", 0.0925, 0.8067, 0.6155], ["C", "2a", 0.1035, 0.4428, 0.6999], ["C", "2a", 0.1267, 0.1794, 0.0312], ["C", "2a", 0.1302, 0.0422, 0.943], ["C", "2a", 0.1504, 0.5996, 0.6466], ["C", "2a", 0.1908, 0.1137, 0.1476], ["C", "2a", 0.1992, 0.8441, 0.9712], ["C", "2a", 0.2611, 0.9133, 0.1772], ["C", "2a", 0.265, 0.779, 0.0878], ["C", "2a", 0.3118, 0.0175, 0.3757], ["C", "2a", 0.3244, 0.8658, 0.3017], ["C", "2a", 0.3453, 0.1779, 0.5692], ["C", "2a", 0.3579, 1, 0.5023], ["C", "2a", 0.3824, 0.1589, 0.6887], ["C", "2a", 0.4134, 0.8041, 0.5628], ["C", "2a", 0.434, 0.9598, 0.7463], ["C", "2a", 0.4521, 0.7832, 0.683], ["C", "2a", 0.4934, 0.2472, 0.0782], ["H", "2a", 0.0401, 0.8712, 0.2378], ["H", "2a", 0.0582, 0.5188, 0.3863], ["H", "2a", 0.0737, 0.3345, 0.0082], ["H", "2a", 0.0787, 0.0887, 0.8516], ["H", "2a", 0.1283, 0.9278, 0.5728], ["H", "2a", 0.1485, 0.2807, 0.723], ["H", "2a", 0.2008, 0.7403, 0.9014], ["H", "2a", 0.2315, 0.5608, 0.6281], ["H", "2a", 0.3192, 0.6253, 0.1099], ["H", "2a", 0.3052, 0.3337, 0.5259], ["H", "2a", 0.3778, 0.7123, 0.3314], ["H", "2a", 0.3712, 0.2957, 0.7397], ["H", "2a", 0.4015, 0.1981, 0.0771], ["H", "2a", 0.4264, 0.6635, 0.5151], ["H", "2a", 0.4828, 0.2722, 0.989], ["H", "2a", 0.4354, 0.6168, 0.8803], ["H", "2a", 0.5051, 0.129, 0.2742], ["As", "2a", 0.2147, 0.2766, 0.2885], ["O", "2a", 0.4629, 0.9531, 0.8624]], "relaxed_in": "r²SCAN+rVV10", "starting_structure": "a measured one from the Crystallography Open Database"}, "ground_state": {"method": "r²SCAN+rVV10", "program": "dft", "energy_above_hull_meV_per_atom": 202, "band_gap_eV": 2.59, "magnetic_order": "none"}, "notes_on_the_results": {"notes": ["Spin–orbit coupling doesn't change the gap in r²SCAN on this structure, and so is taken not to change HSE06's.", "The remaining notes are on the crystal's structure and ground state.", "Its volume ends 8% smaller than in the measured structure from which it began. The calculation leaves out thermal and zero-point expansion."]}, "run_times": {"this_property": ["HSE06 single point with band energies (80 atoms, 12 k-points, bands at 8 k-points): 96 s on 32 vCPUs (Intel Xeon).", "r²SCAN single point, 2 runs (80 atoms): 13 s (12 k-points) and 33 s (54 k-points) on 16 vCPUs (Intel Xeon).", "r²SCAN single point with band energies, 3 runs (80 atoms, 12 k-points): from 24 s (bands at 23 k-points) to 72 s (bands at 44 k-points) on 16 vCPUs (Intel Xeon), summing to 2.2 min.", "r²SCAN+SOC single point with band energies (80 atoms, 12 k-points, with a search for the band edges over many further k-points): 8.8 min on 16 vCPUs (Intel Xeon).", "Together these used 4.0 vCPU-hours.", "Of these, the runs added for a study of the band edges with spin–orbit coupling (methods run: r²SCAN, r²SCAN+SOC) used 3.1 vCPU-hours.", "A calculation may also rest on runs that weren't added for it."]}}